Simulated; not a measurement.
{"formula": "BaSi4O9", "space_group": "P-6c2", "property": "Bader charges", "method": {"name": "r²SCAN, with Bader's analysis of the density", "program": "our DFT code", "known_error": "In our tests on over 100 crystals, our DFT code's and VASP's mean charges of an element differed by 0.01 e in the median, and by about 0.3 e at most, in perchlorates, where our DFT code's match a calculation with all the electrons."}, "notes": ["A Bader charge is not an oxidation state: in a salt it's usually smaller, and in an alloy it also counts how the atoms share the space.", "Our own script averages the atoms' charges, and gives any maximum of the density on a bond between two like atoms of a non-metal or metalloid to those atoms.", "The remaining notes are on the crystal's structure and ground state.", "The gap in r²SCAN is typically 20 to 30% too narrow, by our tests."], "values": {"mean_charges_e": {"Ba": 1.7, "Si": 3.34, "O": -1.68}, "mean_basin_volumes_Å3": {"Ba": 25.0, "Si": 2.7, "O": 14.9}}, "structure": {"cell": {"a": 6.511, "c": 9.376}, "sites": [["Ba", "2a", 0, 0, 0], ["Si", "2c", "1/3", "2/3", 0], ["Si", "6k", 0.4544, 0.0328, 0.25], ["O", "6k", 0.4024, 0.2567, 0.25], ["O", "12l", 0.1103, 0.4395, 0.107]], "relaxed_in": "r²SCAN", "starting_structure": "a calculated one from the Materials Project"}, "ground_state": {"method": "r²SCAN", "program": "our DFT code", "energy_above_hull_meV_per_atom": 9, "magnetic_order": "none"}, "run_times": {"this_property": ["Our DFT code, r²SCAN single point with Bader charges (28 atoms, 144 k-points): 57 s on 4 vCPUs (Intel Xeon)."]}}